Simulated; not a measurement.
{"formula": "Li2SbPO2F6", "space_group": "P1", "property": "orbital make-up of the electronic states", "method": {"name": "r²SCAN, with Löwdin's projections of the states", "program": "our DFT code", "known_error": "In our tests on 61 crystals, our DFT code and VASP agreed within 0.05 eV on a centre and 1 point on a share nine times in ten, but another choice of orbitals often changes a share by 10 to 60% of itself, and typically moves a centre by 0.1 eV, or by 0.3 for an early metal's d and 0.7 for a metal's p."}, "notes": ["Our DFT code projects the states on free atoms' orbitals, made orthogonal by Löwdin's method, and our own script averages over energy, so counts and shares are approximate.", "A shell's centre is the mean energy of the middle 80% of its filled states, over all its element's atoms, and its marks are the means around their 10% and 90% points. Its count includes its share of the bonds, so a formally empty shell has one too.", "What a shell has below the lowest energy that is counted, as in the 2s bands of N, O and F, is left out, so its count can be short.", "Energies are from the valence-band top, and states are counted down to −12 eV, or −17 for Sb 5s. A shell may have gaps between its marks, so its centre is a mean and needn't be a level. Weight in a distant band can pull a mark far out, and the centre too.", "The shares of the highest filled and the lowest empty state are means over any states that are degenerate with them. Those within 0.3 eV can differ, since a flatter band nearby can outweigh that state.", "The rest of the states lies in shells that aren't named, such as most elements' outer s, or in no orbital, as between the atoms. Most metals' empty p shells aren't projected on, so their neighbours' counts and shares take in part of that weight.", "These states are calculated without spin–orbit coupling, which would split Sb 5p.", "The remaining notes are on the crystal's structure and ground state.", "The gap of a halide in r²SCAN is typically 25 to 35% too narrow, by our tests."], "structure": {"cell": {"a": 5.305, "b": 7.872, "c": 8.089, "alpha": 93.24, "beta": 94.39, "gamma": 94.17}, "sites": [["Li", "1a", 0, 0, 0], ["Li", "1a", 0.0284, 0.5973, 0.5704], ["Li", "1a", 0.2658, 0.3468, 0.2496], ["Li", "1a", 0.55, 0.0577, 0.0415], ["Sb", "1a", 0.5053, 0.8774, 0.7021], ["Sb", "1a", 0.7717, 0.2167, 0.4007], ["P", "1a", 0.3244, 0.7823, 0.2725], ["P", "1a", 0.8866, 0.3436, 0.8458], ["O", "1a", 0.2287, 0.7662, 0.4388], ["O", "1a", 0.512, 0.9226, 0.2413], ["O", "1a", 0.7923, 0.1696, 0.8849], ["O", "1a", 0.9423, 0.3761, 0.6726], ["F", "1a", 0.0346, 0.1423, 0.2124], ["F", "1a", 0.0924, 0.7793, 0.1413], ["F", "1a", 0.1288, 0.3987, 0.9642], ["F", "1a", 0.2817, 1.0014, 0.8895], ["F", "1a", 0.2841, 0.6839, 0.7503], ["F", "1a", 0.4223, 0.6073, 0.2159], ["F", "1a", 0.467, 0.3361, 0.462], ["F", "1a", 0.5764, 0.255, 0.1833], ["F", "1a", 0.7032, 0.8505, 0.9175], ["F", "1a", 0.7099, 0.475, 0.9092], ["F", "1a", 0.7395, 0.7139, 0.6112], ["F", "1a", 0.9613, 0.4341, 0.3588]], "relaxed_in": "r²SCAN", "starting_structure": "a calculated one from the Alexandria database"}, "values": {"filled_shells": {"Sb 5s": {"electrons_per_atom": 1.6, "centre_eV": -5.28, "lower_mark_eV": -8.4, "upper_mark_eV": -0.1}, "Sb 5p": {"electrons_per_atom": 1.2, "centre_eV": -3.81, "lower_mark_eV": -5.6, "upper_mark_eV": -0.5}, "P 3p": {"electrons_per_atom": 1.0, "centre_eV": -5.61, "lower_mark_eV": -8.1, "upper_mark_eV": -2.1}, "O 2p": {"electrons_per_atom": 5.0, "centre_eV": -2.73, "lower_mark_eV": -5.9, "upper_mark_eV": -1.2}, "F 2p": {"electrons_per_atom": 5.6, "centre_eV": -3.99, "lower_mark_eV": -7.1, "upper_mark_eV": -2.2}}, "shares_within_0.3_eV_of_the_valence_band_top_percent": {"F 2p": 31, "Sb 5s": 29, "O 2p": 24, "Sb 5p": 10, "P 3p": 1, "the rest": 4}, "shares_within_0.3_eV_of_the_conduction_band_bottom_percent": {"Sb 5p": 65, "F 2p": 13, "Sb 5s": 2, "O 2p": 1, "P 3p": 1, "the rest": 18}, "shares_of_the_highest_filled_state_percent": {"F 2p": 31, "Sb 5s": 28, "O 2p": 27, "Sb 5p": 10, "P 3p": 1, "the rest": 3}, "shares_of_the_lowest_empty_state_percent": {"Sb 5p": 62, "F 2p": 12, "O 2p": 1, "Sb 5s": 1, "the rest": 23}}, "ground_state": {"method": "r²SCAN", "program": "our DFT code", "energy_above_hull_meV_per_atom": 41, "magnetic_order": "none"}, "run_times": {"this_property": ["Our DFT code, r²SCAN single point with density of states (24 atoms, 60 k-points, 539-point k-mesh for the density of states): 3.4 min on 16 vCPUs (Intel Xeon)."]}}